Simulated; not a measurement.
{"material": "amorphous Sc₀.₇In₀.₃O₁.₅ on GaN", "family": "amorphous insulators on GaN and silicon carbide", "design": {"channel": "GaN", "host": "Sc", "guest": "In", "share": 0.3, "nitrogen": 0}, "what": "one periodic stack of amorphous Sc₀.₇In₀.₃O₁.₅ and GaN(0001), with two interfaces", "formula": "Ga120In14Sc32H18N120O78", "method": "Quenched from the melt with the learned potential PET-MAD, and partly relaxed in r²SCAN with the channel's inner planes held. The barriers use this stack's line-up, HSE06 edges for the channel, and dielectric-dependent PBE0 edges for the vibrating glass. The channel is two mirrored halves, whose backs are capped with hydrogen and face each other across a gap.", "check_against_measurements": {"summary": "Barriers for holes were compared with 18 photoemission values from three groups, mostly of simple oxides on GaN. A change of insulator within one group's values was 0.63 eV off, against 1.03 eV for predicting no change, but among the metal oxides alone it was hardly better than predicting no change. Barriers for electrons failed the same check (1.6 eV off, no better than no change), and oxynitrides, the interface's own dipole and the other properties are unchecked.", "properties": {"barrier for holes": {"bar": "missed, with an error in a change of 0.63 eV, where 0.5 was allowed and predicting no change gives 1.03", "least_change_taken_as_resolved": "0.65 eV"}}, "failed": {"barrier for electrons": "an error in a change of 1.63 eV, against a bar of 0.50 and 1.60 for predicting no change"}}, "known_limit": "Against 12 measured cases on GaN and SiC, ten of this method's conduction edges were within about 0.8 eV, as often high as low. MgO's was about 3 eV too low, and that of an oxide of Al and Ti 1.5 eV too high. So a change in the barrier for electrons between insulators was no better than predicting none.", "caveats": ["By our own rule, a cell is partly crystallised if its cations' strongest Bragg peak is over half a perfect crystal's. Glassy ones have 0.15 to 0.4 of it, and some lie between.", "The hybrid's gaps of these glasses can miss those of real films by about 2 eV either way. Silica's is 9.9 eV against a measured 8.9 (Afanas'ev and Stesmans, 2000), and MgO's barriers on GaN are 2.3 eV for holes and 0.1 for electrons, against a measured 1.2 and 2.8 (Supardan and colleagues, 2019)."], "quench_ps": 13.8, "partly_crystallised": false, "strongest_bragg_peak_of_the_cations": 0.325, "barriers_ev": {"electrons": 0.633, "holes": 0.793}, "r2scan_gap_at_one_k_point_ev": 1.944, "largest_force_left_ev_angstrom": 0.119, "structure_from_learned_potential": {"lattice_angstrom": [[9.567, 5.524, 0.0], [-9.567, 5.524, 0.0], [0.0, 0.0, 46.898]], "sites_fractional": [["Ga", 0.9987, 0.495, 0.5994], ["Ga", 0.164, 0.8275, 0.5983], ["Ga", 0.9985, 0.9952, 0.5984], ["Ga", 0.1648, 0.3303, 0.599], ["Ga", 0.3318, 0.6622, 0.599], ["Ga", 0.3337, 0.1642, 0.5967], ["Ga", 0.4952, 0.4958, 0.5978], ["Ga", 0.6665, 0.8306, 0.599], ["Ga", 0.5017, 0.9962, 0.5979], ["Ga", 0.6661, 0.3289, 0.5977], ["Ga", 0.8335, 0.6645, 0.5983], ["Ga", 0.8333, 0.1632, 0.5998], ["N", 0.1657, 0.6621, 0.5848], ["N", 0.3331, 0.9949, 0.5847], ["N", 0.1645, 0.1634, 0.5848], ["N", 0.3298, 0.4963, 0.5846], ["N", 0.4986, 0.8282, 0.5847], ["N", 0.5006, 0.3315, 0.5841], ["N", 0.6651, 0.6634, 0.5851], ["N", 0.8332, 0.9977, 0.585], ["N", 0.6678, 0.1634, 0.5847], ["N", 0.8335, 0.4973, 0.5849], ["N", 0.9993, 0.8302, 0.5846], ["N", 0.998, 0.3284, 0.585], ["Ga", 0.1665, 0.6657, 0.5433], ["Ga", 0.3334, 0.9989, 0.543], ["Ga", 0.1661, 0.1665, 0.5431], ["Ga", 0.3327, 0.4997, 0.543], ["Ga", 0.4997, 0.8324, 0.5432], ["Ga", 0.5005, 0.3335, 0.5427], ["Ga", 0.6667, 0.6665, 0.5433], ["Ga", 0.8333, 1.0, 0.5433], ["Ga", 0.6674, 0.1662, 0.5431], ["Ga", 0.8339, 0.4998, 0.5432], ["Ga", 0.0001, 0.8331, 0.5429], ["Ga", 0.9997, 0.3324, 0.5434], ["N", 0.0, 0.5, 0.5292], ["N", 0.1667, 0.8333, 0.5292], ["N", 0.0, 0.0, 0.5292], ["N", 0.1667, 0.3333, 0.5292], ["N", 0.3333, 0.6667, 0.5292], ["N", 0.3333, 0.1667, 0.5292], ["N", 0.5, 0.5, 0.5292], ["N", 0.6667, 0.8333, 0.5292], ["N", 0.5, 0.0, 0.5292], ["N", 0.6667, 0.3333, 0.5292], ["N", 0.8333, 0.6667, 0.5292], ["N", 0.8333, 0.1667, 0.5292], ["Ga", 0.0, 0.5, 0.4875], ["Ga", 0.1667, 0.8333, 0.4875], ["Ga", 0.0, 0.0, 0.4875], ["Ga", 0.1667, 0.3333, 0.4875], ["Ga", 0.3333, 0.6667, 0.4875], ["Ga", 0.3333, 0.1667, 0.4875], ["Ga", 0.5, 0.5, 0.4875], ["Ga", 0.6667, 0.8333, 0.4875], ["Ga", 0.5, 0.0, 0.4875], ["Ga", 0.6667, 0.3333, 0.4875], ["Ga", 0.8333, 0.6667, 0.4875], ["Ga", 0.8333, 0.1667, 0.4875], ["N", 0.1667, 0.6667, 0.4739], ["N", 0.3333, 1.0, 0.4739], ["N", 0.1667, 0.1667, 0.4739], ["N", 0.3333, 0.5, 0.4739], ["N", 0.5, 0.8333, 0.4739], ["N", 0.5, 0.3333, 0.4739], ["N", 0.6667, 0.6667, 0.4739], ["N", 0.8333, 1.0, 0.4739], ["N", 0.6667, 0.1667, 0.4739], ["N", 0.8333, 0.5, 0.4739], ["N", 0.0, 0.8333, 0.4739], ["N", 1.0, 0.3333, 0.4739], ["Ga", 0.1667, 0.6667, 0.4321], ["Ga", 0.3333, 1.0, 0.4321], ["Ga", 0.1667, 0.1667, 0.4321], ["Ga", 0.3333, 0.5, 0.4321], ["Ga", 0.5, 0.8333, 0.4321], ["Ga", 0.5, 0.3333, 0.4321], ["Ga", 0.6667, 0.6667, 0.4321], ["Ga", 0.8333, 1.0, 0.4321], ["Ga", 0.6667, 0.1667, 0.4321], ["Ga", 0.8333, 0.5, 0.4321], ["Ga", 0.0, 0.8333, 0.4321], ["Ga", 1.0, 0.3333, 0.4321], ["N", 0.0, 0.5, 0.4185], ["N", 0.1667, 0.8333, 0.4185], ["N", 0.0, 0.0, 0.4185], ["N", 0.1667, 0.3333, 0.4185], ["N", 0.3333, 0.6667, 0.4185], ["N", 0.3333, 0.1667, 0.4185], ["N", 0.5, 0.5, 0.4185], ["N", 0.6667, 0.8333, 0.4185], ["N", 0.5, 0.0, 0.4185], ["N", 0.6667, 0.3333, 0.4185], ["N", 0.8333, 0.6667, 0.4185], ["N", 0.8333, 0.1667, 0.4185], ["Ga", 0.0, 0.5, 0.3767], ["Ga", 0.1667, 0.8333, 0.3767], ["Ga", 0.0, 0.0, 0.3767], ["Ga", 0.1667, 0.3333, 0.3767], ["Ga", 0.3333, 0.6667, 0.3767], ["Ga", 0.3333, 0.1667, 0.3767], ["Ga", 0.5, 0.5, 0.3767], ["Ga", 0.6667, 0.8333, 0.3767], ["Ga", 0.5, 0.0, 0.3767], ["Ga", 0.6667, 0.3333, 0.3767], ["Ga", 0.8333, 0.6667, 0.3767], ["Ga", 0.8333, 0.1667, 0.3767], ["N", 0.1667, 0.6667, 0.3631], ["N", 0.3333, 1.0, 0.3631], ["N", 0.1667, 0.1667, 0.3631], ["N", 0.3333, 0.5, 0.3631], ["N", 0.5, 0.8333, 0.3631], ["N", 0.5, 0.3333, 0.3631], ["N", 0.6667, 0.6667, 0.3631], ["N", 0.8333, 1.0, 0.3631], ["N", 0.6667, 0.1667, 0.3631], ["N", 0.8333, 0.5, 0.3631], ["N", 0.0, 0.8333, 0.3631], ["N", 1.0, 0.3333, 0.3631], ["H", 0.3333, 1.0, 0.3414], ["H", 0.1667, 0.1667, 0.3414], ["H", 0.3333, 0.5, 0.3414], ["H", 0.5, 0.8333, 0.3414], ["H", 0.6667, 0.6667, 0.3414], ["H", 0.6667, 0.1667, 0.3414], ["H", 0.8333, 0.5, 0.3414], ["H", 0.0, 0.8333, 0.3414], ["H", 1.0, 0.3333, 0.3414], ["Ga", 0.0031, 0.5043, 0.9999], ["Ga", 0.1679, 0.8356, 0.9992], ["Ga", 0.9957, 0.9936, 0.004], ["Ga", 0.1661, 0.3309, 0.0077], ["Ga", 0.3338, 0.6659, 0.9973], ["Ga", 0.338, 0.1671, 0.0004], ["Ga", 0.5011, 0.4983, 0.9985], ["Ga", 0.6665, 0.8322, 0.0], ["Ga", 0.5021, 0.9991, 0.9974], ["Ga", 0.6684, 0.3322, 0.9994], ["Ga", 0.8342, 0.6649, 0.001], ["Ga", 0.8323, 0.1638, 0.9993], ["N", 0.1716, 0.6693, 0.0132], ["N", 0.3372, 0.0006, 0.0132], ["N", 0.168, 0.1646, 0.0146], ["N", 0.3342, 0.5, 0.0128], ["N", 0.4982, 0.8307, 0.0125], ["N", 0.5024, 0.3347, 0.0135], ["N", 0.6646, 0.6648, 0.0137], ["N", 0.8303, 0.9987, 0.0148], ["N", 0.667, 0.165, 0.0133], ["N", 0.834, 0.4971, 0.0142], ["N", 0.0008, 0.8288, 0.0151], ["N", 0.9995, 0.3333, 0.0133], ["Ga", 0.1679, 0.6676, 0.0548], ["Ga", 0.3343, 0.9996, 0.0548], ["Ga", 0.1675, 0.1651, 0.0567], ["Ga", 0.3362, 0.503, 0.0556], ["Ga", 0.4996, 0.8335, 0.0544], ["Ga", 0.5011, 0.3341, 0.0551], ["Ga", 0.6666, 0.6668, 0.0551], ["Ga", 0.8319, 0.9998, 0.0559], ["Ga", 0.6659, 0.1661, 0.0548], ["Ga", 0.8329, 0.4992, 0.0554], ["Ga", 0.0004, 0.8314, 0.0561], ["Ga", 0.9976, 0.3334, 0.0559], ["N", 0.0, 0.5, 0.069], ["N", 0.1667, 0.8333, 0.069], ["N", 0.0, 0.0, 0.069], ["N", 0.1667, 0.3333, 0.069], ["N", 0.3333, 0.6667, 0.069], ["N", 0.3333, 0.1667, 0.069], ["N", 0.5, 0.5, 0.069], ["N", 0.6667, 0.8333, 0.069], ["N", 0.5, 0.0, 0.069], ["N", 0.6667, 0.3333, 0.069], ["N", 0.8333, 0.6667, 0.069], ["N", 0.8333, 0.1667, 0.069], ["Ga", 0.0, 0.5, 0.1108], ["Ga", 0.1667, 0.8333, 0.1108], ["Ga", 0.0, 0.0, 0.1108], ["Ga", 0.1667, 0.3333, 0.1108], ["Ga", 0.3333, 0.6667, 0.1108], ["Ga", 0.3333, 0.1667, 0.1108], ["Ga", 0.5, 0.5, 0.1108], ["Ga", 0.6667, 0.8333, 0.1108], ["Ga", 0.5, 0.0, 0.1108], ["Ga", 0.6667, 0.3333, 0.1108], ["Ga", 0.8333, 0.6667, 0.1108], ["Ga", 0.8333, 0.1667, 0.1108], ["N", 0.1667, 0.6667, 0.1244], ["N", 0.3333, 1.0, 0.1244], ["N", 0.1667, 0.1667, 0.1244], ["N", 0.3333, 0.5, 0.1244], ["N", 0.5, 0.8333, 0.1244], ["N", 0.5, 0.3333, 0.1244], ["N", 0.6667, 0.6667, 0.1244], ["N", 0.8333, 1.0, 0.1244], ["N", 0.6667, 0.1667, 0.1244], ["N", 0.8333, 0.5, 0.1244], ["N", 0.0, 0.8333, 0.1244], ["N", 1.0, 0.3333, 0.1244], ["Ga", 0.1667, 0.6667, 0.1661], ["Ga", 0.3333, 1.0, 0.1661], ["Ga", 0.1667, 0.1667, 0.1661], ["Ga", 0.3333, 0.5, 0.1661], ["Ga", 0.5, 0.8333, 0.1661], ["Ga", 0.5, 0.3333, 0.1661], ["Ga", 0.6667, 0.6667, 0.1661], ["Ga", 0.8333, 1.0, 0.1661], ["Ga", 0.6667, 0.1667, 0.1661], ["Ga", 0.8333, 0.5, 0.1661], ["Ga", 0.0, 0.8333, 0.1661], ["Ga", 1.0, 0.3333, 0.1661], ["N", 0.0, 0.5, 0.1798], ["N", 0.1667, 0.8333, 0.1798], ["N", 0.0, 0.0, 0.1798], ["N", 0.1667, 0.3333, 0.1798], ["N", 0.3333, 0.6667, 0.1798], ["N", 0.3333, 0.1667, 0.1798], ["N", 0.5, 0.5, 0.1798], ["N", 0.6667, 0.8333, 0.1798], ["N", 0.5, 0.0, 0.1798], ["N", 0.6667, 0.3333, 0.1798], ["N", 0.8333, 0.6667, 0.1798], ["N", 0.8333, 0.1667, 0.1798], ["Ga", 0.0, 0.5, 0.2215], ["Ga", 0.1667, 0.8333, 0.2215], ["Ga", 0.0, 0.0, 0.2215], ["Ga", 0.1667, 0.3333, 0.2215], ["Ga", 0.3333, 0.6667, 0.2215], ["Ga", 0.3333, 0.1667, 0.2215], ["Ga", 0.5, 0.5, 0.2215], ["Ga", 0.6667, 0.8333, 0.2215], ["Ga", 0.5, 0.0, 0.2215], ["Ga", 0.6667, 0.3333, 0.2215], ["Ga", 0.8333, 0.6667, 0.2215], ["Ga", 0.8333, 0.1667, 0.2215], ["N", 0.1667, 0.6667, 0.2352], ["N", 0.3333, 1.0, 0.2352], ["N", 0.1667, 0.1667, 0.2352], ["N", 0.3333, 0.5, 0.2352], ["N", 0.5, 0.8333, 0.2352], ["N", 0.5, 0.3333, 0.2352], ["N", 0.6667, 0.6667, 0.2352], ["N", 0.8333, 1.0, 0.2352], ["N", 0.6667, 0.1667, 0.2352], ["N", 0.8333, 0.5, 0.2352], ["N", 0.0, 0.8333, 0.2352], ["N", 1.0, 0.3333, 0.2352], ["H", 0.3333, 1.0, 0.2569], ["H", 0.1667, 0.1667, 0.2569], ["H", 0.3333, 0.5, 0.2569], ["H", 0.5, 0.8333, 0.2569], ["H", 0.6667, 0.6667, 0.2569], ["H", 0.6667, 0.1667, 0.2569], ["H", 0.8333, 0.5, 0.2569], ["H", 0.0, 0.8333, 0.2569], ["H", 1.0, 0.3333, 0.2569], ["O", 0.8805, 0.5981, 0.8037], ["O", 0.9883, 0.9819, 0.9658], ["O", 0.595, 0.2989, 0.746], ["O", 0.6621, 0.8166, 0.8541], ["Sc", 0.6754, 0.3693, 0.8815], ["O", 0.9939, 0.9532, 0.8591], ["Sc", 0.5037, 0.8146, 0.6623], ["In", 0.3397, 0.997, 0.658], ["O", 0.9705, 0.194, 0.8717], ["O", 0.8228, 0.3466, 0.9118], ["O", 0.8254, 0.6642, 0.8642], ["O", 0.8349, 0.1641, 0.6401], ["O", 0.8307, 0.3224, 0.6886], ["O", 0.7014, 0.0088, 0.9113], ["Sc", 0.9831, 0.806, 0.8914], ["O", 0.3199, 0.1185, 0.856], ["Sc", 0.339, 0.4901, 0.6668], ["Sc", 0.1566, 0.6453, 0.6633], ["O", 0.8308, 0.6612, 0.6378], ["O", 0.3275, 0.1528, 0.6356], ["O", 0.2464, 0.7108, 0.7429], ["O", 0.1674, 0.4906, 0.6837], ["O", 0.0024, 0.6581, 0.9128], ["In", 0.4139, 0.3026, 0.8282], ["Sc", 0.4774, 0.3248, 0.9342], ["O", 0.7718, 0.6401, 0.7491], ["O", 0.6919, 0.3018, 0.7999], ["Sc", 0.2226, 0.6754, 0.8702], ["In", 0.6654, 0.4611, 0.7773], ["Sc", 0.1843, 0.0417, 0.769], ["O", 0.0093, 0.1542, 0.6861], ["O", 0.2904, 0.5776, 0.7863], ["O", 0.5008, 0.6572, 0.6865], ["Sc", 0.8319, 0.985, 0.6638], ["O", 0.4817, 0.4849, 0.6371], ["O", 0.1801, 0.9704, 0.9038], ["Sc", 0.9992, 0.3301, 0.6649], ["O", 0.0131, 0.5297, 0.9615], ["O", 0.0006, 0.6495, 0.6897], ["In", 0.8256, 0.9804, 0.8761], ["Sc", 0.637, 0.6309, 0.8737], ["O", 0.8357, 0.1559, 0.9603], ["O", 0.4818, 0.9009, 0.7986], ["O", 0.0102, 0.3595, 0.7969], ["O", 0.33, 0.6571, 0.9572], ["O", 0.2952, 0.1746, 0.7378], ["O", 0.5267, 0.0025, 0.9583], ["O", 0.5878, 0.792, 0.7425], ["In", 0.3735, 0.012, 0.8893], ["O", 0.5046, 0.4551, 0.7985], ["O", 0.6716, 0.828, 0.9602], ["O", 0.1066, 0.8745, 0.7437], ["O", 0.334, 0.8264, 0.6827], ["Sc", 0.8793, 0.4168, 0.8179], ["O", 0.49, 0.4929, 0.9588], ["In", 0.5115, 0.8357, 0.9317], ["O", 0.034, 0.0871, 0.9152], ["Sc", 0.2075, 0.4611, 0.8227], ["Sc", 0.4182, 0.7663, 0.7655], ["O", 0.2292, 0.3052, 0.8404], ["O", 0.3372, 0.6594, 0.6391], ["Sc", 0.1415, 0.2082, 0.7213], ["Sc", 0.5003, 0.8201, 0.8348], ["O", 0.9447, 0.5259, 0.7488], ["O", 0.1725, 0.8541, 0.9602], ["O", 0.5135, 0.6545, 0.9098], ["Sc", 0.6691, 0.1782, 0.6636], ["O", 0.5571, 0.4313, 0.8608], ["Sc", 0.9659, 0.7059, 0.7645], ["O", 0.499, 0.1517, 0.6872], ["O", 0.0157, 0.4874, 0.6381], ["O", 0.1169, 0.7813, 0.8547], ["O", 0.5341, 0.1958, 0.9072], ["O", 0.3718, 0.1144, 0.7958], ["O", 0.3347, 0.8149, 0.9084], ["O", 0.8119, 0.6428, 0.9626], ["O", 0.0388, 0.0936, 0.7614], ["O", 0.5114, 0.9977, 0.6378], ["O", 0.6647, 0.3246, 0.6372], ["Sc", 0.9403, 0.1975, 0.7692], ["O", 0.8039, 0.3455, 0.8563], ["In", 0.6547, 0.4929, 0.6543], ["Sc", 0.6866, 0.1707, 0.9353], ["O", 0.075, 0.4999, 0.8475], ["In", 0.2586, 0.8768, 0.7186], ["In", 0.9849, 0.8084, 0.6666], ["O", 0.1667, 0.3266, 0.6389], ["Sc", 0.1462, 0.1528, 0.8749], ["O", 0.8305, 0.8342, 0.6896], ["In", 0.6364, 0.9898, 0.727], ["Sc", 0.9697, 0.3666, 0.8811], ["Sc", 0.6737, 0.6628, 0.9384], ["In", 0.1737, 0.1568, 0.6597], ["O", 0.4521, 0.9755, 0.7434], ["O", 0.351, 0.6347, 0.8466], ["O", 0.1746, 0.9811, 0.6853], ["Sc", 0.1674, 0.6936, 0.9372], ["O", 0.1709, 0.5225, 0.9034], ["O", 0.8101, 0.8148, 0.9096], ["Sc", 0.326, 0.5017, 0.9228], ["O", 0.3323, 0.1762, 0.9612], ["O", 0.1571, 0.8143, 0.6379], ["Sc", 0.8605, 0.0055, 0.9387], ["Sc", 0.4668, 0.2745, 0.7129], ["In", 0.1248, 0.5106, 0.7561], ["Sc", 0.846, 0.4846, 0.7103], ["O", 0.7394, 0.1196, 0.7603], ["O", 0.6668, 0.9954, 0.6847], ["Sc", 0.5604, 0.1386, 0.7744], ["O", 0.6704, 0.8487, 0.638], ["O", 0.6551, 0.4845, 0.6985], ["Sc", 0.8474, 0.5072, 0.9382], ["O", 0.0673, 0.3219, 0.7387], ["O", 0.399, 0.9033, 0.8548], ["O", 0.3124, 0.3184, 0.6915], ["O", 0.668, 0.4984, 0.9141], ["O", 0.0931, 0.8757, 0.7996], ["In", 0.6663, 0.6901, 0.7152], ["Sc", 0.1557, 0.0302, 0.9417], ["Sc", 0.9575, 0.7657, 0.8316], ["O", 0.3223, 0.327, 0.9118], ["O", 0.9926, 0.9844, 0.6385], ["O", 0.6675, 0.3256, 0.9598], ["In", 0.2795, 0.9526, 0.826]]}, "structure_after_r2scan": {"lattice_angstrom": [[9.567, 5.524, 0.0], [-9.567, 5.524, 0.0], [0.0, 0.0, 46.898]], "sites_fractional": [["Ga", 0.001, 0.4982, 0.5991], ["Ga", 0.1656, 0.8301, 0.598], ["Ga", 0.0004, 0.9982, 0.5984], ["Ga", 0.1666, 0.333, 0.5989], ["Ga", 0.3338, 0.6654, 0.5989], ["Ga", 0.3348, 0.1667, 0.5966], ["Ga", 0.4969, 0.4983, 0.5975], ["Ga", 0.6683, 0.8337, 0.599], ["Ga", 0.5036, 0.9993, 0.5977], ["Ga", 0.6678, 0.3321, 0.5975], ["Ga", 0.8352, 0.6673, 0.598], ["Ga", 0.8352, 0.1663, 0.5997], ["N", 0.1677, 0.665, 0.5847], ["N", 0.3346, 0.9976, 0.5847], ["N", 0.166, 0.166, 0.5847], ["N", 0.3315, 0.499, 0.5845], ["N", 0.5005, 0.8313, 0.5847], ["N", 0.5017, 0.3338, 0.584], ["N", 0.6667, 0.6663, 0.585], ["N", 0.8351, 0.0006, 0.585], ["N", 0.6698, 0.1663, 0.5847], ["N", 0.8355, 0.5002, 0.5848], ["N", 0.001, 0.8332, 0.5845], ["N", 0.9999, 0.3313, 0.5849], ["Ga", 0.1669, 0.6662, 0.5433], ["Ga", 0.3335, 0.9993, 0.543], ["Ga", 0.1661, 0.1668, 0.5431], ["Ga", 0.3327, 0.4999, 0.5431], ["Ga", 0.4999, 0.8327, 0.5432], ["Ga", 0.5005, 0.3337, 0.5427], ["Ga", 0.6668, 0.667, 0.5433], ["Ga", 0.8335, 0.0005, 0.5434], ["Ga", 0.6676, 0.1666, 0.5431], ["Ga", 0.8341, 0.5003, 0.5432], ["Ga", 0.0002, 0.8335, 0.543], ["Ga", 0.9998, 0.3329, 0.5434], ["N", 0.0, 0.5, 0.5292], ["N", 0.1667, 0.8333, 0.5292], ["N", 0.0, 0.0, 0.5292], ["N", 0.1667, 0.3333, 0.5292], ["N", 0.3333, 0.6667, 0.5292], ["N", 0.3333, 0.1667, 0.5292], ["N", 0.5, 0.5, 0.5292], ["N", 0.6667, 0.8333, 0.5292], ["N", 0.5, 0.0, 0.5292], ["N", 0.6667, 0.3333, 0.5292], ["N", 0.8333, 0.6667, 0.5292], ["N", 0.8333, 0.1667, 0.5292], ["Ga", 0.0, 0.5, 0.4875], ["Ga", 0.1667, 0.8333, 0.4875], ["Ga", 0.0, 0.0, 0.4875], ["Ga", 0.1667, 0.3333, 0.4875], ["Ga", 0.3333, 0.6667, 0.4875], ["Ga", 0.3333, 0.1667, 0.4875], ["Ga", 0.5, 0.5, 0.4875], ["Ga", 0.6667, 0.8333, 0.4875], ["Ga", 0.5, 0.0, 0.4875], ["Ga", 0.6667, 0.3333, 0.4875], ["Ga", 0.8333, 0.6667, 0.4875], ["Ga", 0.8333, 0.1667, 0.4875], ["N", 0.1667, 0.6667, 0.4739], ["N", 0.3333, 1.0, 0.4739], ["N", 0.1667, 0.1667, 0.4739], ["N", 0.3333, 0.5, 0.4739], ["N", 0.5, 0.8333, 0.4739], ["N", 0.5, 0.3333, 0.4739], ["N", 0.6667, 0.6667, 0.4739], ["N", 0.8333, 1.0, 0.4739], ["N", 0.6667, 0.1667, 0.4739], ["N", 0.8333, 0.5, 0.4739], ["N", 0.0, 0.8333, 0.4739], ["N", 1.0, 0.3333, 0.4739], ["Ga", 0.1667, 0.6667, 0.4321], ["Ga", 0.3333, 1.0, 0.4321], ["Ga", 0.1667, 0.1667, 0.4321], ["Ga", 0.3333, 0.5, 0.4321], ["Ga", 0.5, 0.8333, 0.4321], ["Ga", 0.5, 0.3333, 0.4321], ["Ga", 0.6667, 0.6667, 0.4321], ["Ga", 0.8333, 1.0, 0.4321], ["Ga", 0.6667, 0.1667, 0.4321], ["Ga", 0.8333, 0.5, 0.4321], ["Ga", 0.0, 0.8333, 0.4321], ["Ga", 1.0, 0.3333, 0.4321], ["N", 0.0, 0.5, 0.4185], ["N", 0.1667, 0.8333, 0.4185], ["N", 0.0, 0.0, 0.4185], ["N", 0.1667, 0.3333, 0.4185], ["N", 0.3333, 0.6667, 0.4185], ["N", 0.3333, 0.1667, 0.4185], ["N", 0.5, 0.5, 0.4185], ["N", 0.6667, 0.8333, 0.4185], ["N", 0.5, 0.0, 0.4185], ["N", 0.6667, 0.3333, 0.4185], ["N", 0.8333, 0.6667, 0.4185], ["N", 0.8333, 0.1667, 0.4185], ["Ga", 0.0, 0.5, 0.3767], ["Ga", 0.1667, 0.8333, 0.3767], ["Ga", 0.0, 0.0, 0.3767], ["Ga", 0.1667, 0.3333, 0.3767], ["Ga", 0.3333, 0.6667, 0.3767], ["Ga", 0.3333, 0.1667, 0.3767], ["Ga", 0.5, 0.5, 0.3767], ["Ga", 0.6667, 0.8333, 0.3767], ["Ga", 0.5, 0.0, 0.3767], ["Ga", 0.6667, 0.3333, 0.3767], ["Ga", 0.8333, 0.6667, 0.3767], ["Ga", 0.8333, 0.1667, 0.3767], ["N", 0.1667, 0.6667, 0.3631], ["N", 0.3333, 1.0, 0.3631], ["N", 0.1667, 0.1667, 0.3631], ["N", 0.3333, 0.5, 0.3631], ["N", 0.5, 0.8333, 0.3631], ["N", 0.5, 0.3333, 0.3631], ["N", 0.6667, 0.6667, 0.3631], ["N", 0.8333, 1.0, 0.3631], ["N", 0.6667, 0.1667, 0.3631], ["N", 0.8333, 0.5, 0.3631], ["N", 0.0, 0.8333, 0.3631], ["N", 1.0, 0.3333, 0.3631], ["H", 0.3333, 1.0, 0.3414], ["H", 0.1667, 0.1667, 0.3414], ["H", 0.3333, 0.5, 0.3414], ["H", 0.5, 0.8333, 0.3414], ["H", 0.6667, 0.6667, 0.3414], ["H", 0.6667, 0.1667, 0.3414], ["H", 0.8333, 0.5, 0.3414], ["H", 0.0, 0.8333, 0.3414], ["H", 1.0, 0.3333, 0.3414], ["Ga", 0.0017, 0.5067, 0.9996], ["Ga", 0.1663, 0.8385, 0.999], ["Ga", 0.9938, 0.9953, 0.0038], ["Ga", 0.1649, 0.3324, 0.0074], ["Ga", 0.3318, 0.6684, 0.9972], ["Ga", 0.3367, 0.1694, 0.0], ["Ga", 0.4992, 0.5006, 0.9985], ["Ga", 0.6648, 0.8348, 0.9999], ["Ga", 0.5007, 0.0018, 0.9973], ["Ga", 0.6668, 0.3344, 0.9993], ["Ga", 0.8323, 0.6671, 0.0009], ["Ga", 0.8309, 0.1668, 0.9992], ["N", 0.17, 0.6717, 0.013], ["N", 0.336, 0.0031, 0.013], ["N", 0.1666, 0.1659, 0.0145], ["N", 0.3326, 0.5021, 0.0127], ["N", 0.4967, 0.833, 0.0124], ["N", 0.5009, 0.3368, 0.0133], ["N", 0.6631, 0.6671, 0.0136], ["N", 0.829, 0.0013, 0.0147], ["N", 0.6656, 0.1674, 0.0132], ["N", 0.8328, 0.4995, 0.014], ["N", 0.9992, 0.831, 0.015], ["N", 0.9987, 0.3358, 0.0131], ["Ga", 0.1677, 0.668, 0.0546], ["Ga", 0.3343, 0.9999, 0.0547], ["Ga", 0.1674, 0.1652, 0.0565], ["Ga", 0.3359, 0.5031, 0.0555], ["Ga", 0.4994, 0.8338, 0.0544], ["Ga", 0.5009, 0.3342, 0.0549], ["Ga", 0.6664, 0.667, 0.055], ["Ga", 0.8316, 0.9999, 0.0558], ["Ga", 0.6656, 0.1664, 0.0547], ["Ga", 0.8328, 0.4996, 0.0552], ["Ga", 0.0002, 0.8317, 0.0559], ["Ga", 0.9974, 0.3336, 0.0558], ["N", 0.0, 0.5, 0.069], ["N", 0.1667, 0.8333, 0.069], ["N", 0.0, 0.0, 0.069], ["N", 0.1667, 0.3333, 0.069], ["N", 0.3333, 0.6667, 0.069], ["N", 0.3333, 0.1667, 0.069], ["N", 0.5, 0.5, 0.069], ["N", 0.6667, 0.8333, 0.069], ["N", 0.5, 0.0, 0.069], ["N", 0.6667, 0.3333, 0.069], ["N", 0.8333, 0.6667, 0.069], ["N", 0.8333, 0.1667, 0.069], ["Ga", 0.0, 0.5, 0.1108], ["Ga", 0.1667, 0.8333, 0.1108], ["Ga", 0.0, 0.0, 0.1108], ["Ga", 0.1667, 0.3333, 0.1108], ["Ga", 0.3333, 0.6667, 0.1108], ["Ga", 0.3333, 0.1667, 0.1108], ["Ga", 0.5, 0.5, 0.1108], ["Ga", 0.6667, 0.8333, 0.1108], ["Ga", 0.5, 0.0, 0.1108], ["Ga", 0.6667, 0.3333, 0.1108], ["Ga", 0.8333, 0.6667, 0.1108], ["Ga", 0.8333, 0.1667, 0.1108], ["N", 0.1667, 0.6667, 0.1244], ["N", 0.3333, 1.0, 0.1244], ["N", 0.1667, 0.1667, 0.1244], ["N", 0.3333, 0.5, 0.1244], ["N", 0.5, 0.8333, 0.1244], ["N", 0.5, 0.3333, 0.1244], ["N", 0.6667, 0.6667, 0.1244], ["N", 0.8333, 1.0, 0.1244], ["N", 0.6667, 0.1667, 0.1244], ["N", 0.8333, 0.5, 0.1244], ["N", 0.0, 0.8333, 0.1244], ["N", 1.0, 0.3333, 0.1244], ["Ga", 0.1667, 0.6667, 0.1661], ["Ga", 0.3333, 1.0, 0.1661], ["Ga", 0.1667, 0.1667, 0.1661], ["Ga", 0.3333, 0.5, 0.1661], ["Ga", 0.5, 0.8333, 0.1661], ["Ga", 0.5, 0.3333, 0.1661], ["Ga", 0.6667, 0.6667, 0.1661], ["Ga", 0.8333, 1.0, 0.1661], ["Ga", 0.6667, 0.1667, 0.1661], ["Ga", 0.8333, 0.5, 0.1661], ["Ga", 0.0, 0.8333, 0.1661], ["Ga", 1.0, 0.3333, 0.1661], ["N", 0.0, 0.5, 0.1798], ["N", 0.1667, 0.8333, 0.1798], ["N", 0.0, 0.0, 0.1798], ["N", 0.1667, 0.3333, 0.1798], ["N", 0.3333, 0.6667, 0.1798], ["N", 0.3333, 0.1667, 0.1798], ["N", 0.5, 0.5, 0.1798], ["N", 0.6667, 0.8333, 0.1798], ["N", 0.5, 0.0, 0.1798], ["N", 0.6667, 0.3333, 0.1798], ["N", 0.8333, 0.6667, 0.1798], ["N", 0.8333, 0.1667, 0.1798], ["Ga", 0.0, 0.5, 0.2215], ["Ga", 0.1667, 0.8333, 0.2215], ["Ga", 0.0, 0.0, 0.2215], ["Ga", 0.1667, 0.3333, 0.2215], ["Ga", 0.3333, 0.6667, 0.2215], ["Ga", 0.3333, 0.1667, 0.2215], ["Ga", 0.5, 0.5, 0.2215], ["Ga", 0.6667, 0.8333, 0.2215], ["Ga", 0.5, 0.0, 0.2215], ["Ga", 0.6667, 0.3333, 0.2215], ["Ga", 0.8333, 0.6667, 0.2215], ["Ga", 0.8333, 0.1667, 0.2215], ["N", 0.1667, 0.6667, 0.2352], ["N", 0.3333, 1.0, 0.2352], ["N", 0.1667, 0.1667, 0.2352], ["N", 0.3333, 0.5, 0.2352], ["N", 0.5, 0.8333, 0.2352], ["N", 0.5, 0.3333, 0.2352], ["N", 0.6667, 0.6667, 0.2352], ["N", 0.8333, 1.0, 0.2352], ["N", 0.6667, 0.1667, 0.2352], ["N", 0.8333, 0.5, 0.2352], ["N", 0.0, 0.8333, 0.2352], ["N", 1.0, 0.3333, 0.2352], ["H", 0.3333, 1.0, 0.2569], ["H", 0.1667, 0.1667, 0.2569], ["H", 0.3333, 0.5, 0.2569], ["H", 0.5, 0.8333, 0.2569], ["H", 0.6667, 0.6667, 0.2569], ["H", 0.6667, 0.1667, 0.2569], ["H", 0.8333, 0.5, 0.2569], ["H", 0.0, 0.8333, 0.2569], ["H", 1.0, 0.3333, 0.2569], ["O", 0.8764, 0.6112, 0.804], ["O", 0.9837, 0.9865, 0.9656], ["O", 0.5953, 0.3058, 0.7462], ["O", 0.657, 0.8293, 0.854], ["Sc", 0.6711, 0.3821, 0.8815], ["O", 0.9878, 0.9633, 0.8594], ["Sc", 0.5069, 0.8226, 0.6624], ["In", 0.3426, 0.0029, 0.6577], ["O", 0.9637, 0.2047, 0.8711], ["O", 0.817, 0.3538, 0.9117], ["O", 0.8183, 0.6726, 0.8645], ["O", 0.8388, 0.1712, 0.6399], ["O", 0.8335, 0.331, 0.6883], ["O", 0.6968, 0.0163, 0.9114], ["Sc", 0.9781, 0.8134, 0.8914], ["O", 0.3107, 0.134, 0.8571], ["Sc", 0.3435, 0.4976, 0.6661], ["Sc", 0.1598, 0.6521, 0.6633], ["O", 0.833, 0.6674, 0.6375], ["O", 0.3284, 0.1577, 0.6354], ["O", 0.2617, 0.7198, 0.7397], ["O", 0.1718, 0.4973, 0.6831], ["O", 0.9983, 0.6638, 0.9124], ["In", 0.4079, 0.3175, 0.8294], ["Sc", 0.4715, 0.3326, 0.934], ["O", 0.7646, 0.6469, 0.7492], ["O", 0.6941, 0.3126, 0.7998], ["Sc", 0.216, 0.6882, 0.8705], ["In", 0.6599, 0.4653, 0.7773], ["Sc", 0.1863, 0.0544, 0.7685], ["O", 0.014, 0.1643, 0.6863], ["O", 0.2931, 0.6052, 0.788], ["O", 0.5055, 0.6645, 0.6858], ["Sc", 0.8349, 0.9922, 0.6638], ["O", 0.4856, 0.4907, 0.6368], ["O", 0.1747, 0.9757, 0.9039], ["Sc", 0.0023, 0.3377, 0.6649], ["O", 0.0095, 0.5341, 0.9612], ["O", 0.9993, 0.6528, 0.689], ["In", 0.8211, 0.9908, 0.8765], ["Sc", 0.6324, 0.6459, 0.8746], ["O", 0.8321, 0.1629, 0.9602], ["O", 0.5033, 0.9254, 0.7976], ["O", 0.0144, 0.3802, 0.7968], ["O", 0.3258, 0.6621, 0.957], ["O", 0.2955, 0.1823, 0.7368], ["O", 0.5219, 0.0085, 0.9582], ["O", 0.5948, 0.8074, 0.7418], ["In", 0.3693, 0.0227, 0.8897], ["O", 0.4976, 0.4597, 0.798], ["O", 0.6676, 0.8347, 0.9601], ["O", 0.1135, 0.8807, 0.745], ["O", 0.3367, 0.8342, 0.6822], ["Sc", 0.8795, 0.4323, 0.818], ["O", 0.487, 0.4993, 0.9588], ["In", 0.5072, 0.8429, 0.9316], ["O", 0.0277, 0.0938, 0.915], ["Sc", 0.2069, 0.4806, 0.8233], ["Sc", 0.428, 0.7858, 0.7649], ["O", 0.2246, 0.3217, 0.841], ["O", 0.3415, 0.6664, 0.6389], ["Sc", 0.1473, 0.2274, 0.7215], ["Sc", 0.497, 0.8382, 0.8347], ["O", 0.9493, 0.5455, 0.7491], ["O", 0.1682, 0.8589, 0.9601], ["O", 0.5085, 0.6621, 0.91], ["Sc", 0.6723, 0.1856, 0.6633], ["O", 0.5515, 0.4455, 0.8615], ["Sc", 0.9581, 0.7192, 0.765], ["O", 0.5022, 0.1589, 0.6868], ["O", 0.0208, 0.494, 0.6376], ["O", 0.1071, 0.7925, 0.8549], ["O", 0.5303, 0.2064, 0.907], ["O", 0.3684, 0.1198, 0.796], ["O", 0.3315, 0.8245, 0.9081], ["O", 0.81, 0.6504, 0.9625], ["O", 0.044, 0.1114, 0.7602], ["O", 0.515, 0.0045, 0.6374], ["O", 0.6674, 0.3309, 0.6369], ["Sc", 0.9473, 0.2166, 0.7693], ["O", 0.8001, 0.3591, 0.8564], ["In", 0.6583, 0.4992, 0.6545], ["Sc", 0.6827, 0.1788, 0.9353], ["O", 0.0704, 0.5139, 0.8477], ["In", 0.2639, 0.8878, 0.7186], ["In", 0.9875, 0.8144, 0.6663], ["O", 0.1697, 0.3316, 0.6386], ["Sc", 0.1409, 0.1673, 0.8755], ["O", 0.8333, 0.8409, 0.6892], ["In", 0.6445, 0.0063, 0.7268], ["Sc", 0.9646, 0.3783, 0.8812], ["Sc", 0.6696, 0.669, 0.9389], ["In", 0.1774, 0.1632, 0.6603], ["O", 0.4579, 0.9876, 0.7433], ["O", 0.3471, 0.6527, 0.8473], ["O", 0.1774, 0.9859, 0.685], ["Sc", 0.1628, 0.6984, 0.937], ["O", 0.1668, 0.5334, 0.9036], ["O", 0.8029, 0.8208, 0.9094], ["Sc", 0.3197, 0.51, 0.9229], ["O", 0.3287, 0.1815, 0.961], ["O", 0.1595, 0.8193, 0.6375], ["Sc", 0.856, 0.0122, 0.939], ["Sc", 0.4704, 0.2819, 0.7127], ["In", 0.1289, 0.5313, 0.7571], ["Sc", 0.8477, 0.4916, 0.7106], ["O", 0.7477, 0.1378, 0.7598], ["O", 0.671, 0.0043, 0.6844], ["Sc", 0.5618, 0.1419, 0.776], ["O", 0.6736, 0.8574, 0.6377], ["O", 0.6586, 0.4912, 0.6985], ["Sc", 0.8431, 0.5134, 0.9383], ["O", 0.0745, 0.3429, 0.739], ["O", 0.3908, 0.9196, 0.8536], ["O", 0.3185, 0.3279, 0.691], ["O", 0.664, 0.5072, 0.9145], ["O", 0.0798, 0.8939, 0.8002], ["In", 0.6678, 0.6995, 0.715], ["Sc", 0.1517, 0.0351, 0.9419], ["Sc", 0.9463, 0.7775, 0.8318], ["O", 0.315, 0.3342, 0.912], ["O", 0.9959, 0.9919, 0.6385], ["O", 0.6655, 0.332, 0.9598], ["In", 0.2624, 0.9688, 0.8275]]}, "definitions": "The barrier for holes is the channel's valence edge less the insulator's, and that for electrons is the insulator's conduction edge less the channel's. By our own rule, the glass's valence edge passes over one filled level for every 20 anions, which in oxides usually puts it 0.2 to 0.7 eV under the highest, and with nitrogen can put it further. Its conduction edge passes over up to as many empty levels that are spread over fewer than ten atoms.", "run_times": ["r²SCAN and HSE06 on the channel's crystal (4 atoms): 11 s on 16 vCPUs (Intel Xeon).", "melt, quench and vibrations of the glass with PET-MAD, 6 runs (110 atoms): 2,743 to 2,932 s each on 4 vCPUs (AMD EPYC).", "r²SCAN relaxation of the glass in the DFT code, 6 runs (110 atoms): 139 to 456 s each on 16 vCPUs (AMD EPYC, Intel Xeon).", "levels of the glass in the DFT code, once with HSE06 and twice with dielectric-dependent PBE0, 6 runs (110 atoms): 276 to 1,005 s each on 16 vCPUs (AMD EPYC, Intel Xeon).", "melt and quench of the insulator on the channel with PET-MAD, 10 runs (292 atoms): 1,106 to 3,552 s each on 16 vCPUs (AMD EPYC).", "r²SCAN relaxation of the stack in the DFT code, 10 runs (382 atoms): 344 to 831 s each on 16 vCPUs (AMD EPYC)."]}